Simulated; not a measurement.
{"formula": "Ti6ZnSn", "space_group": "Pm-3", "property": "electric field gradients and quadrupole couplings", "method": {"name": "r²SCAN", "program": "dft", "known_error": "In our tests on 74 crystals, none a known magnet or with a U, 83 quadrupole couplings lay typically 10% from the measured ones, but small ones can be far off, and in four salts with nearly degenerate d orbitals Fe's Mössbauer splittings were mostly 1.6 to 3 times too large."}, "notes": ["The gradients are for atoms at rest. Vzz is the tensor's principal value of largest size. A coupling is the size of eQVzz/h, for the isotope's tabulated quadrupole moment Q (Stone, IAEA, INDC(NDS)-0833, 2021).", "Spin–orbit coupling is left out, which can move the gradients at and beside Sn. In our tests it moved some heavy elements' by next to nothing, and Bi's in Bi₂Se₃ by over half."], "caution": "Some of these results are doubtful; see the notes after them.", "structure": {"cell": {"a": 5.149}, "sites": [["Ti", "6f", 0.244, 0, 0.5], ["Zn", "1a", 0, 0, 0], ["Sn", "1b", 0.5, 0.5, 0.5]], "relaxed_in": "r²SCAN", "starting_structure": "a calculated one from the Open Quantum Materials Database"}, "values": {"sites": {"Ti": {"Vzz_1e21_V_per_m2": 3.33, "asymmetry": 0.45, "Vzz_axis": "along ⟨100⟩ (towards a neighbouring Ti)", "isotope": "49Ti", "quadrupole_coupling_size_MHz": 19.9, "highest_NQR_line_MHz": 4.17}, "Zn": {"Vzz_1e21_V_per_m2": -0.24, "asymmetry": 0.86, "isotope": "67Zn", "quadrupole_coupling_size_MHz": 0.696, "highest_NQR_line_MHz": 0.188}, "Sn": {"Vzz_1e21_V_per_m2": -0.46, "asymmetry": 0.71}}}, "ground_state": {"method": "r²SCAN", "program": "dft", "energy_above_hull_meV_per_atom": 35, "magnetic_order": "antiferromagnetic"}, "notes_on_the_results": {"notes": ["At Zn and Sn, a coarser mesh of k-points may change the gradient by up to a quarter, or by 0.04 × 10²¹ V/m² where it is small.", "The gradients are those of the magnetic state, whose order, uneven filling of the orbitals or slight distortion can give a site a gradient or an asymmetry that the structure's symmetry forbids. Where it makes a site's atoms differ, the largest is given. Vzz runs from +2.09 to +3.33 at Ti. An NQR line leaves out the hyperfine field of that order, which would split it.", "Where the asymmetry is near 1, Vzz's sign and axis say little.", "The remaining notes are on the crystal's structure and ground state.", "DFT often gives a metal weak moments that the real one lacks, so this one's may not be real.", "In its magnetic order, a distortion strains the crystal by up to 0.3%, which is averaged out in the structure that is given."]}, "run_times": {"this_property": ["r²SCAN single point with electric field gradients, 2 runs (16 atoms, spin-polarised): 48 s (320 k-points) and 84 s (700 k-points) on 16 vCPUs (AMD EPYC)."]}}